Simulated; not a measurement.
{"material": "amorphous Si₅₆H₄₄ at 1.968 g/cm³", "family": "covalent amorphous films", "design": {"base": "Si", "second": "H", "second_percent": 44, "third": null, "third_percent": 0, "fourth": null, "fourth_percent": 0, "packing": 95}, "nominal_atomic_percent": {"H": 44.0, "Si": 56.0}, "method": "One cell of this glass, which learned potentials quenched from the melt and DFT then relaxed. One cell's values scatter about the glass's. Springs hindered gas molecules from forming while it was hot, and where there is Si they also hinder any O from bonding to C or H. The density is an input. So fast a quench leaves far more dangling bonds than a real film has, and the composition may really crystallise or unmix. VASP then calculated the cells in r²SCAN+rVV10 at one k-point, without spin. A cell counts as relaxed if no force is over 0.15 eV/Å. A learned potential proposes how the ions follow a strain or a field, and directions in which it slides are pinned. That can leave one cell's modulus a fifth too high. The moduli are Voigt's averages, an upper bound. Neighbours are counted within 0.4 Å of the sum of their covalent radii but not across four-membered rings, and their means are over the atoms other than hydrogen. The mean bond length averages each kind of bond's median, and leaves out bonds to hydrogen. The formation energy is from the elements' crystals and molecules, whose runs had their own cutoff and k-meshes, with no correction. The electrons' responses are plain r²SCAN's. The spectrum is of independent electrons on a finer mesh, with the empty bands raised by HSE06's shift. The index is at 633 nm, from ε∞ in a finite field, with that spectrum's dispersion. A defect's absorption can pull a cell's index below √ε∞.", "check_against_measurements": {"summary": "Against measurements on deposited films, at their measured densities, this method's mean error, and its root-mean-square error in a change, were: Young's modulus 15% high and 31% (9 cases, and 4 with no value); index 31% high and 76% (10 cases, and 7 with no value); dielectric constant κ 4% low and 23% (13 cases, and 1 with no value). Over amorphous materials of all sorts, they were 1% high and 2% for 50 bond lengths, and 1% high and 13% for 53 coordination numbers. The index did no better than predicting no change. No formation energy or thermal conductivity was compared.", "properties": {"Young's modulus": {"bar": "missed, with an error in a change of 31%, against a bar of 22% and 143% for predicting no change", "least_change_taken_as_resolved": "37%"}, "dielectric constant κ": {"bar": "missed, with an error in a change of 23%, against a bar of 15% and 40% for predicting no change", "least_change_taken_as_resolved": "27%"}, "mean bond length": {"bar": "missed, with an error in a change of 2.7% among films, against a bar of 2% and 22% for predicting no change", "least_change_taken_as_resolved": "4%"}, "mean coordination number": {"bar": "missed, with an error in a change of 13% (15% among films), against a bar of 10% and 69% for predicting no change", "least_change_taken_as_resolved": "17%"}}, "failed": {"refractive index": "an error in a change of 76%, against a bar of 3.5% and 18% for predicting no change"}}, "atoms_in_the_cell": {"H": 64, "Si": 81}, "density_g_per_cm3": 1.968, "youngs_modulus_gpa": 65.955, "mean_coordination": 3.988, "mean_bond_length_angstrom": 2.332, "formation_energy_ev_per_atom": 0.191, "pressure_gpa": 3.477, "static_dielectric_constant": 9.925, "refractive_index": 3.227, "bulk_modulus_gpa": 47.462, "shear_modulus_gpa": 26.0, "electronic_dielectric_constant": 8.48, "hse06_gap_between_levels_at_gamma_ev": 1.304, "failures": [], "structure_from_the_learned_potential": {"cubic_cell_side_angstrom": 12.544, "positions_angstrom": {"H": [[8.273, 5.621, 3.07], [6.807, 2.513, 12.339], [11.155, 8.912, 6.857], [4.146, 1.596, 3.638], [8.142, 2.491, 9.055], [10.378, 10.83, 7.363], [7.228, 3.775, 1.995], [9.115, 12.475, 4.078], [10.993, 10.738, 0.71], [3.362, 5.834, 11.531], [9.21, 3.944, 6.188], [7.187, 1.093, 2.652], [1.258, 12.211, 10.828], [2.632, 5.913, 5.305], [1.047, 5.161, 7.586], [5.136, 0.716, 0.124], [8.728, 9.683, 4.323], [11.764, 1.323, 5.159], [6.531, 7.076, 10.875], [3.082, 9.806, 1.197], [0.391, 4.91, 1.997], [4.388, 7.768, 10.399], [5.088, 0.856, 8.789], [7.338, 0.188, 12.072], [11.574, 4.072, 5.78], [8.906, 2.114, 0.715], [3.125, 12.192, 9.982], [1.385, 7.118, 7.875], [2.519, 7.653, 0.37], [0.096, 9.954, 8.155], [1.477, 3.285, 6.181], [11.462, 0.756, 7.404], [3.224, 11.06, 11.75], [9.714, 2.03, 7.602], [6.27, 3.588, 10.684], [8.626, 2.538, 3.421], [10.597, 8.957, 8.718], [11.602, 6.768, 8.988], [0.438, 6.024, 5.722], [3.743, 6.874, 8.404], [0.961, 0.682, 3.712], [2.878, 1.519, 7.675], [7.308, 9.182, 6.087], [4.923, 5.273, 9.687], [6.991, 5.919, 1.091], [9.598, 9.022, 0.461], [11.152, 5.901, 7.248], [3.841, 1.535, 10.896], [9.755, 4.029, 1.927], [9.716, 1.593, 5.286], [5.295, 11.987, 10.652], [5.32, 2.829, 1.477], [0.915, 4.421, 4.267], [6.356, 2.644, 3.33], [10.764, 3.453, 3.992], [2.987, 3.863, 7.987], [7.159, 7.261, 4.523], [8.984, 5.245, 8.466], [0.386, 6.6, 3.245], [2.868, 8.72, 11.517], [6.627, 1.396, 10.46], [8.4, 4.334, 12.472], [11.417, 8.035, 1.959], [5.389, 4.676, 12.479]], "Si": [[10.324, 7.0, 4.579], [4.495, 3.711, 0.615], [11.888, 5.317, 1.023], [1.345, 7.742, 3.222], [1.778, 3.595, 3.402], [3.141, 2.338, 11.935], [12.125, 0.498, 8.715], [2.069, 5.675, 10.815], [12.441, 10.425, 0.489], [2.319, 10.547, 4.072], [11.021, 3.788, 9.955], [5.024, 7.987, 2.625], [4.525, 0.076, 1.322], [8.913, 7.703, 0.644], [12.485, 0.077, 4.814], [2.86, 10.953, 9.231], [11.242, 6.054, 10.249], [6.025, 9.743, 12.276], [4.849, 7.088, 7.103], [1.541, 8.665, 5.324], [9.948, 2.92, 2.883], [9.085, 11.469, 7.012], [11.474, 10.675, 4.059], [6.208, 4.546, 9.572], [6.525, 2.983, 4.751], [0.71, 1.722, 2.493], [2.352, 0.92, 1.06], [7.953, 10.834, 1.885], [5.057, 5.806, 3.425], [5.756, 8.296, 10.55], [5.958, 11.332, 4.596], [6.99, 8.696, 1.547], [9.3, 11.031, 10.574], [7.115, 7.445, 7.582], [0.896, 11.205, 8.064], [6.454, 9.396, 8.642], [0.861, 12.36, 12.249], [9.799, 11.771, 2.953], [3.285, 2.303, 4.63], [11.896, 3.45, 12.116], [6.087, 0.26, 9.705], [11.53, 1.163, 12.315], [7.897, 10.333, 5.369], [11.59, 5.549, 5.878], [6.399, 12.386, 2.639], [6.329, 3.508, 7.513], [0.601, 9.877, 2.63], [2.28, 7.15, 9.054], [8.126, 6.784, 5.55], [0.36, 2.649, 9.128], [3.161, 0.853, 6.373], [7.84, 4.481, 5.93], [9.166, 2.416, 10.129], [4.465, 9.624, 4.187], [4.096, 5.703, 5.505], [5.218, 12.371, 6.49], [7.039, 5.178, 2.381], [0.252, 6.648, 11.876], [3.728, 8.906, 6.279], [10.507, 6.87, 2.173], [7.972, 6.028, 9.242], [3.009, 7.205, 1.698], [4.01, 10.625, 0.377], [10.395, 9.035, 10.191], [12.486, 8.893, 11.314], [1.404, 3.466, 11.016], [9.129, 1.162, 6.565], [4.655, 3.596, 5.925], [6.857, 1.484, 6.508], [4.582, 10.485, 7.752], [3.272, 4.932, 2.125], [7.739, 11.299, 8.903], [10.444, 0.469, 10.376], [1.564, 3.786, 7.566], [11.662, 8.807, 5.464], [1.664, 11.759, 5.962], [9.256, 7.095, 10.893], [7.757, 11.312, 12.22], [10.993, 1.063, 1.992], [8.223, 2.885, 12.194], [2.066, 9.079, 10.326]]}}, "structure_relaxed_by_dft": {"cubic_cell_side_angstrom": 12.544, "positions_angstrom": {"H": [[8.328, 5.623, 3.062], [6.853, 2.42, 12.459], [11.2, 8.943, 6.84], [4.228, 1.606, 3.627], [8.136, 2.368, 9.066], [10.347, 10.801, 7.405], [7.252, 3.802, 1.946], [9.169, 12.475, 4.133], [10.989, 10.796, 0.709], [3.319, 6.014, 11.244], [9.28, 3.964, 6.298], [7.195, 1.143, 2.612], [1.298, 12.195, 10.834], [2.792, 6.028, 5.279], [1.051, 5.159, 7.485], [5.181, 0.731, 0.07], [8.766, 9.754, 4.339], [11.819, 1.341, 5.099], [6.269, 6.994, 10.852], [3.22, 9.741, 1.208], [0.54, 4.971, 1.929], [4.241, 8.059, 10.315], [5.075, 0.848, 8.796], [7.378, 0.214, 12.033], [11.672, 4.119, 5.749], [9.037, 2.122, 0.728], [3.128, 12.122, 9.959], [0.241, 7.242, 8.435], [2.475, 7.603, 0.375], [0.035, 9.983, 8.157], [1.484, 3.198, 6.161], [11.467, 0.741, 7.414], [3.218, 10.944, 11.713], [9.766, 2.027, 7.655], [6.511, 3.476, 10.695], [8.657, 2.519, 3.424], [10.453, 8.874, 8.718], [11.102, 6.658, 9.001], [0.511, 6.104, 5.716], [2.384, 6.985, 7.537], [1.141, 0.64, 3.711], [2.894, 1.512, 7.712], [7.247, 9.201, 6.04], [4.846, 5.017, 9.951], [7.024, 5.967, 1.078], [9.628, 9.05, 0.464], [11.19, 5.921, 7.249], [3.818, 1.544, 10.892], [9.842, 4.043, 1.968], [9.809, 1.591, 5.323], [5.292, 11.948, 10.655], [5.33, 2.774, 1.479], [0.99, 4.435, 4.314], [6.478, 2.673, 3.364], [10.804, 3.422, 4.065], [2.987, 3.856, 7.976], [7.233, 7.251, 4.495], [8.939, 5.191, 8.61], [0.428, 6.602, 3.278], [2.717, 8.572, 11.406], [6.572, 1.426, 10.512], [8.42, 4.303, 12.421], [11.483, 8.075, 1.948], [5.439, 4.663, 12.488]], "Si": [[10.39, 7.021, 4.566], [4.536, 3.711, 0.64], [11.966, 5.351, 1.014], [1.404, 7.732, 3.262], [1.859, 3.586, 3.472], [3.15, 2.394, 11.922], [12.165, 0.495, 8.711], [1.995, 5.742, 10.612], [12.42, 10.4, 0.481], [2.4, 10.622, 3.993], [10.964, 3.712, 9.999], [5.057, 7.979, 2.626], [4.562, 0.07, 1.257], [8.923, 7.741, 0.713], [0.005, 0.094, 4.765], [2.885, 10.89, 9.176], [11.028, 5.974, 10.317], [6.086, 9.731, 12.234], [4.844, 6.958, 7.491], [1.675, 8.742, 5.324], [9.989, 2.93, 2.928], [9.079, 11.491, 7.038], [11.536, 10.658, 4.029], [6.193, 4.479, 9.655], [6.596, 3.055, 4.777], [0.767, 1.708, 2.532], [2.4, 0.919, 1.046], [7.961, 10.877, 1.892], [5.14, 5.821, 3.474], [5.68, 8.31, 10.492], [5.966, 11.378, 4.589], [7.004, 8.745, 1.573], [9.321, 11.004, 10.593], [7.143, 7.444, 7.531], [0.9, 11.19, 8.03], [6.53, 9.39, 8.635], [0.919, 12.316, 12.265], [9.827, 11.774, 2.984], [3.391, 2.28, 4.667], [11.926, 3.46, 12.137], [6.07, 0.276, 9.74], [11.615, 1.152, 12.33], [7.892, 10.364, 5.383], [11.666, 5.598, 5.879], [6.402, 12.435, 2.63], [6.314, 3.546, 7.541], [0.658, 9.851, 2.603], [1.674, 7.173, 8.809], [8.202, 6.803, 5.543], [0.348, 2.668, 9.101], [3.194, 0.839, 6.412], [7.914, 4.499, 5.999], [9.147, 2.301, 10.152], [4.505, 9.624, 4.184], [4.251, 5.858, 5.589], [5.272, 12.391, 6.523], [7.086, 5.206, 2.362], [0.195, 6.637, 11.765], [3.914, 8.757, 6.284], [10.575, 6.895, 2.174], [7.887, 6.04, 9.269], [3.036, 7.184, 1.688], [4.061, 10.599, 0.336], [10.298, 8.963, 10.199], [12.414, 8.897, 11.267], [1.405, 3.513, 10.978], [9.169, 1.189, 6.592], [4.703, 3.693, 5.895], [6.895, 1.537, 6.527], [4.65, 10.443, 7.717], [3.346, 4.926, 2.182], [7.743, 11.337, 8.944], [10.502, 0.414, 10.402], [1.571, 3.78, 7.52], [11.751, 8.825, 5.464], [1.717, 11.742, 5.933], [9.108, 7.076, 10.992], [7.78, 11.337, 12.224], [11.023, 1.071, 2.001], [8.252, 2.834, 12.227], [1.968, 9.027, 10.208]]}}, "run_times": ["melt and quenches on learned NEPs in LAMMPS, and an anneal on PET-MAD-S 1.6, 6 runs (145 to 146 atoms): 6,399 to 7,099 s each on 4 vCPUs (AMD EPYC).", "r²SCAN+rVV10 relaxation in VASP, 6 runs (145 to 146 atoms): 216 to 1,319 s each on 16 vCPUs (AMD EPYC, Intel Xeon).", "r²SCAN response to a field in VASP, with no result: 45 s on 16 vCPUs (AMD EPYC).", "r²SCAN+rVV10 elastic constants in VASP, 6 runs (145 to 146 atoms): 608 to 1,052 s each on 16 vCPUs (AMD EPYC, Intel Xeon).", "HSE06 levels in VASP, 4 runs (145 to 146 atoms): 64 to 109 s each on 16 vCPUs (AMD EPYC).", "r²SCAN optical spectrum in VASP, 4 runs (145 to 146 atoms): 224 to 513 s each on 16 vCPUs (AMD EPYC, Intel Xeon).", "r²SCAN response to a field in VASP, 3 runs (145 to 146 atoms): 485 to 2,335 s each on 16 vCPUs (AMD EPYC).", "r²SCAN+rVV10 force constants in VASP, 3 runs (145 to 146 atoms): 471 to 716 s each on 16 vCPUs (AMD EPYC, Intel Xeon)."]}